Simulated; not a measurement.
{"formula": "CsCdAs", "space_group": "P4/nmm", "property": "relaxed structure and formation energy", "method": {"name": "r²SCAN+rVV10", "program": "dft"}, "notes": ["A learned potential took the relaxation's first steps, and DFT finished it. No distortion of lower symmetry was looked for, except any that an order of spins or orbitals brings, so the crystal may be unstable against one.", "The hull is built from a list of measured and predicted phases of these elements, in the same method. Most of those were relaxed by a learned potential and then loosely by DFT, which in a few left the potential's cell as it was.", "The formation energy is relative to bcc Cs, hcp Cd and grey As."], "caution": "Some of these results are doubtful; see the notes after them.", "values": {"formation_energy_eV_per_atom": -0.568, "energy_above_hull_meV_per_atom": 0, "cohesive_energy_eV_per_atom": 2.29, "band_gap_eV": 0.46, "gap_is_direct": false, "least_direct_gap_eV": 0.54, "density_g_per_cm3": 5.75, "volume_Å3_per_atom": 30.84, "magnetic_order": "none", "dimensions_of_bonding": 3, "is_polar": false, "nearest_neighbours_Å": {"Cd–As": 2.8, "Cs–As": 3.6}, "neighbours": {"Cs": "5 As (4 at 3.60 and 1 at 3.98 Å) and 4 Cd at 3.83 Å [1 more As at 4.63 Å]", "Cd": "4 As at 2.80 Å and 4 Cd at 3.28 Å [CdAs₄ tetrahedron]", "As": "4 Cd at 2.80 Å and 5 Cs (4 at 3.60 and 1 at 3.98 Å)"}, "lowest_mixture_of_other_formulas": [{"formula": "Cs2Cd5As4", "space_group": "Cmcm", "share_of_atoms": 0.611, "formation_energy_eV_per_atom": -0.433, "structure_is_by_analogy": true}, {"formula": "Cs4CdAs2", "space_group": "R-3m", "share_of_atoms": 0.389, "formation_energy_eV_per_atom": -0.556, "structure_is_by_analogy": true}], "energy_above_that_mixture_meV_per_atom": -88}, "structure": {"origin_choice": 2, "cell": {"a": 4.637, "c": 8.607}, "sites": [["Cs", "2c", 0.25, 0.25, 0.3548], ["Cd", "2a", 0.75, 0.25, 0], ["As", "2c", 0.25, 0.25, 0.8168]], "relaxed_in": "r²SCAN+rVV10", "before_relaxation": {"source": "a calculated one, made by putting other elements into a structure from the Materials Project or the Crystallography Open Database and relaxing it with the learned potential PET-OMat", "space_group": "P4/nmm", "origin_choice": 2, "cell": {"a": 4.735, "c": 8.932}, "sites": [["Cs", "2c", 0.25, 0.25, 0.3409], ["Cd", "2a", 0.75, 0.25, 0], ["As", "2c", 0.25, 0.25, 0.82]]}}, "notes_on_the_results": {"notes": ["With a gap as narrow as this crystal's, r²SCAN+rVV10 can put the wrong valley lowest, as it does in Ge.", "Through its 4 As, Cd shares edges with 4 Cd, and corners with 4 Cd (Cd–As–Cd 112°). That count leaves out Cs.", "The crystal's strongest bonds, judged by their lengths, formed layers before its relaxation, and now form a three-dimensional network. A bond that joins them, Cs–As, has shortened from 4.28 to 3.98 Å.", "Learned potentials relaxed some other structures of this formula and put them higher, and DFT didn't calculate them. The nearest is in space group Pnma, and is estimated to lie about 95 meV per atom higher.", "The relaxed crystal is itself among the listed phases, one built by analogy with a form of KCdAs.", "No moments survive from a start with parallel spins.", "The band gap is indirect, from Z to Γ. The least direct gap lies at Γ.", "In r²SCAN+rVV10, a gap as narrow as this crystal's is often half the real one, or less."], "on_the_method": {"known_error": "On compounds with a large volume per atom in our tests, it missed measured formation enthalpies by 0.06 eV per atom and volumes by 1.7% on average. Its competing phases and elements may have used any of our builds. Put on one zero, their energies agreed within 0.13 meV per atom in nine of ten, but about one magnetic run in fifty ended in another state."}}, "run_times": {"relaxation_and_ground_state": ["The learned potential PET-MAD, first guess at the structure, which DFT may not use (6 atoms): 9 s on 4 vCPUs (AMD EPYC).", "r²SCAN+rVV10 single point, 3 runs (6 atoms): from 5 s (192 k-points) to 10 s (75 k-points, spin-polarised) on 4 vCPUs, summing to 21 s.", "r²SCAN+rVV10 relaxation (6 atoms, 100 k-points, 6 steps): 9 s on 4 vCPUs (AMD EPYC 9R45).", "r²SCAN+rVV10 single point with band energies, 4 runs (6 atoms, 128 k-points): from 5 s (bands at 12 k-points) to 11 s (bands at 8 k-points) on 4 vCPUs, summing to 34 s.", "Together these used 4.9 vCPU-minutes."]}}